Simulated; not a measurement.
{"formula": "Ba2RhAs", "space_group": "P2_1/m", "property": "relaxed structure and formation energy", "method": {"name": "r²SCAN+rVV10", "program": "dft"}, "notes": ["The hull is built from a list of measured and predicted phases of these elements, in the same method. Most of those were relaxed by a learned potential and then loosely by DFT, which in a few left the potential's cell as it was.", "In our tests the cohesive energies of 22 transition metals missed by 0.4 eV per atom on average, and a compound carries its elements' errors in proportion.", "A label such as Ba1 counts that element's sites, in the structure's order.", "The formation energy is relative to bcc Ba, fcc Rh and grey As.", "Our list of phases has no other structure of this formula, so none was compared."], "caution": "Some of these results are doubtful; see the notes after them.", "values": {"formation_energy_eV_per_atom": -0.841, "energy_above_hull_meV_per_atom": 67, "cohesive_energy_eV_per_atom": 4.18, "band_gap_eV": 0.0, "states_at_fermi_level_per_eV_per_atom": 0.07, "unenhanced_sommerfeld_coefficient_mJ_per_K2_per_mol_of_atoms": 0.16, "density_g_per_cm3": 6.35, "volume_Å3_per_atom": 29.57, "magnetic_order": "none", "dimensions_of_bonding": 3, "is_polar": false, "nearest_neighbours_Å": {"Rh–As": 2.52, "Ba–Rh": 2.97}, "neighbours": {"Ba1": "3 Rh (1 at 2.97 and 2 at 3.60 Å), 4 As (1 at 3.18, 1 at 3.33 and 2 at 3.48 Å) and 2 Ba at 3.73 Å", "Ba2": "4 Rh (1 at 3.05, 1 at 3.17 and 2 at 3.65 Å) and 3 As (1 at 3.19 and 2 at 3.52 Å)", "Rh": "2 As at 2.52 Å (139° apart) and 7 Ba (3 at 2.97 to 3.17 and 4 at 3.60 to 3.65 Å)", "As": "2 Rh at 2.52 Å (139° apart) and 7 Ba at 3.18 to 3.52 Å"}, "lowest_mixture_of_other_formulas": [{"formula": "Ba20As13", "space_group": "Fdd2", "share_of_atoms": 0.635, "formation_energy_eV_per_atom": -1.345, "structure_is_from": "the Materials Project"}, {"formula": "BaRh2", "space_group": "Fd-3m", "share_of_atoms": 0.346, "formation_energy_eV_per_atom": -0.158, "structure_is_from": "the Materials Project"}, {"formula": "Rh", "share_of_atoms": 0.019}], "energy_above_that_mixture_meV_per_atom": 67}, "structure": {"cell": {"a": 5.721, "b": 4.73, "c": 8.871, "beta": 99.8}, "sites": [["Ba", "2e", 0.2209, 0.25, 0.4427], ["Ba", "2e", 0.7265, 0.25, 0.9107], ["Rh", "2e", 0.1788, 0.25, 0.7719], ["As", "2e", 0.6885, 0.25, 0.2656]], "relaxed_in": "r²SCAN+rVV10", "before_relaxation": {"source": "a calculated one from the Alexandria database", "space_group": "P2_1/m", "cell": {"a": 5.908, "b": 4.72, "c": 9.102, "beta": 101}, "sites": [["Ba", "2e", 0.2186, 0.25, 0.4355], ["Ba", "2e", 0.7229, 0.25, 0.918], ["Rh", "2e", 0.1801, 0.25, 0.7713], ["As", "2e", 0.6869, 0.25, 0.2677]]}}, "notes_on_the_results": {"notes": ["DFT reaches this structure both by itself and after a learned potential has taken the relaxation's first steps. No distortion of lower symmetry was looked for, except any that an order of spins or orbitals brings, so the crystal may be unstable against one.", "The states at the Fermi level are averaged over about 0.1 eV. Its bands overlap so little that this average may be what gives it most of them, so they and the Sommerfeld coefficient are only rough.", "Through its 4 As, Ba1 shares edges with 5 Ba, and corners with 14 Ba (Ba–As–Ba 71 to 142°). Through its 3 As, Ba2 shares edges with 3 Ba, and corners with 12 Ba (Ba–As–Ba 71 to 142°). That count leaves out Rh.", "No moments survive from a start with parallel spins.", "It has no gap, as the valence and conduction bands overlap, by at least 0.15 eV.", "Its bands, in r²SCAN+rVV10, touch or overlap only slightly, and that functional can close a real gap."], "on_the_method": {"known_error": "On compounds with a large volume per atom in our tests, it missed measured formation enthalpies by 0.06 eV per atom and volumes by 1.7% on average. Its competing phases and elements may have used any of our builds. Put on one zero, their energies agreed within 0.13 meV per atom in nine of ten, but about one magnetic run in fifty ended in another state."}}, "run_times": {"relaxation_and_ground_state": ["The learned potential PET-MAD, first guess at the structure, which DFT may not use (8 atoms): 10 s on 4 vCPUs (AMD EPYC).", "r²SCAN+rVV10 single point, 3 runs (8 atoms): from 17 s (144 k-points, light settings) to 20 s (36 k-points, spin-polarised) on 4 vCPUs (Intel Xeon), summing to 55 s.", "r²SCAN+rVV10 single point, 2 runs (8 atoms): 15 s (144 k-points, spin-polarised, light settings) and 30 s (392 k-points) on 16 vCPUs (Intel Xeon).", "r²SCAN+rVV10 relaxation, 3 runs (8 atoms): from 12 s (60 k-points, 6 steps) to 22 s (168 k-points, 8 steps) on 16 vCPUs (Intel Xeon), summing to 47 s.", "r²SCAN+rVV10 single point with band energies, 3 runs (8 atoms, 196 k-points): from 8 s (bands at 10 k-points) to 20 s (bands at 294 k-points) on 16 vCPUs (Intel Xeon), summing to 39 s.", "Together these used 39 vCPU-minutes."]}}